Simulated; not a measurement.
{"formula": "TlCrMo2O8", "space_group": "P-3m1", "property": "refractive index and optical absorption", "method": {"name": "r²SCAN+U by independent particles, moved to HSE06's gap, without excitons, local fields, phonons or spin–orbit coupling", "program": "dft", "known_error": "We have no test on magnets, and in our tests on 54 other crystals with direct gaps over 1.2 eV, it missed the refractive index measured below the gap by 3% on average."}, "notes": ["In a magnet one shift for all transitions is crude, and those within an ion's own shell, which colour many such crystals, are missing. If p, d or f levels of Tl form a band edge, spin–orbit coupling mixes them, which can brighten a weak or forbidden transition, though not one that parity forbids, and can shrink the spread between polarisations.", "The onsets share the error of HSE06's gap. In our tests on 44 magnetic insulators of 3d metals, HSE06 missed the measured gap, mostly an edge of absorption, by 0.7 eV on average, and was usually too wide.", "The remaining notes are on the crystal's structure and ground state.", "In our tests on oxides, the gap in r²SCAN with a U missed measured ones by 0.5 eV on average, and was about as often too wide as too narrow.", "r²SCAN+U can choose the wrong magnetic order, or give one to a crystal that really has none."], "caution": "Some of these results are doubtful; see the notes after them.", "values": {"refractive_index_at_long_wavelengths": 2.0, "electronic_permittivity": 4.0, "refractive_index_at_589_nm": 2.06, "refractive_index_at_589_nm_by_polarisation": {"across c": 2.06, "along c": 2.05}, "birefringence_at_long_wavelengths": 0.001, "birefringence_at_589_nm": 0.01, "abbe_number": 24, "onset_of_direct_absorption_at_1_per_μm_eV": 4.36, "onset_above_band_gap_eV": 0.2, "onset_of_direct_absorption_at_10_per_μm_eV": 4.51, "direct_absorption_at_589_nm_per_μm": 0, "efficiency_of_an_ideal_solar_cell_0.5_μm_thick_by_direct_absorption_percent": 0.0}, "structure": {"cell": {"a": 5.663, "c": 7.339}, "sites": [["Tl", "1a", 0, 0, 0], ["Cr", "1b", 0, 0, 0.5], ["Mo", "2d", "1/3", "2/3", 0.2668], ["O", "2d", "1/3", "2/3", 0.0319], ["O", "6i", 0.161, 0.839, 0.3425]], "relaxed_in": "r²SCAN+U (U = 1 eV on Cr and 2.7 eV on Mo)", "starting_structure": "a calculated one from the Open Quantum Materials Database"}, "ground_state": {"method": "r²SCAN+U", "program": "dft", "energy_above_hull_meV_per_atom": 6, "magnetic_order": "antiferromagnetic"}, "notes_on_the_results": {"notes": ["Every transition is moved up by 1.16 eV, which makes the least direct gap 4.19 eV, as in HSE06. The band gap in HSE06 is 4.16 eV, and without phonons nothing is absorbed between the two.", "The transition across r²SCAN+U's least direct gap is forbidden or nearly so: its Kane energy 2|p|²/m is under 0.01 eV. The first transition at that point whose mean Kane energy is 1 eV or more lies 1.33 eV higher.", "Some polarisation reaches 1 per μm at 4.31 eV, and at 4.64 eV all of them do, a spread of 0.33 eV. By axis, it is first reached at 4.34 eV across c and 4.61 eV along c.", "Up to 11 eV, the mean ε₂, smoothed by 0.1 eV, has peaks of 6.7 at 6.2 eV and 5.0 at 8.9 eV.", "The order of its spins splits polarisations that the given structure makes alike, so the spread of the onsets is unsure, and the birefringence may owe something to that order.", "The remaining notes are on the crystal's structure and ground state.", "The crystal lies 6 meV per atom above another structure of this formula, one from the Materials Project in space group Pnma."]}, "run_times": {"this_property": ["HSE06 single point with band energies (24 atoms, 30 k-points, bands at 7 k-points, spin-polarised): 2.0 min on 16 vCPUs (Intel Xeon).", "r²SCAN+U single point with independent-particle optics (24 atoms, 144 k-points, 215 bands, k·p interpolation between the k-points, spin-polarised): 3.8 min on 16 vCPUs (Intel Xeon).", "r²SCAN+U single point with independent-particle optics (24 atoms, 144 k-points, 1 k-point for the optics, 71 empty bands, spin-polarised): 53 s on 16 vCPUs (Intel Xeon).", "Together these used 1.8 vCPU-hours."]}}